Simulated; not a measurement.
{"formula": "KMnH2Cl8", "space_group": "P-1", "property": "effective masses", "method": {"name": "r²SCAN+U+rVV10 without spin–orbit coupling or phonons, as the bare bands' conductivity masses, averaged over each edge's carriers at 300 K", "program": "The DFT code and BoltzTraP2 26.3.1"}, "notes": ["A carrier's mass is the harmonic mean over directions.", "The distance to the next band is the least at one k-point, among the states within 0.1 eV of the edge.", "A density-of-states mass is that of one band with both spins which would hold as many carriers.", "The moments are held in their order, which a real crystal may have lost at 300 K. Another order, even of nearly the same energy, can halve or double a heavy mass.", "Values are capped at 50 mₑ. A heavier mass is only rough, and the interpolation's noise can make it far too light.", "These masses can depend strongly on the U, and with the same U two codes differed by a quarter in one of our tests. Real carriers in such a crystal may hop as small polarons, which are left out.", "Coordinates of k are in the reciprocal axes of the conventional cell.", "The remaining notes are on the crystal's structure and ground state.", "In our tests on five chlorides and bromides, the gap in r²SCAN with a U was up to 1.5 eV too narrow.", "r²SCAN+U+rVV10 can choose the wrong magnetic order, or give one to a crystal that really has none."], "caution": "Some of these results are doubtful; see the notes after them.", "values": {"electron_mass_mₑ": 3.4, "electron_masses_by_direction_mₑ": {"at 22° from a": 1.6, "at 20° from [1−10]": 3.7, "normal to the ab plane": "over 50"}, "electron_mass_within_layers_mₑ": 3.4, "electron_density_of_states_mass_mₑ": 3.9, "effective_density_of_conduction_states_at_300_K_per_cm3": 1.9e+20, "conduction_bottom_at": "near k = (0.2, 0.39, 0.44)", "distance_to_the_next_conduction_band_of_its_spin_eV": 0.69, "distance_to_the_conduction_bottom_of_the_other_spin_eV": 2.44, "hole_mass_mₑ": 5.9, "hole_masses_by_direction_mₑ": {"at 15° from the normal to the ab plane": 3.7, "at 25° from [110]": 4.9, "at 21° from the normal to the bc plane": 29}, "hole_mass_within_layers_mₑ": 6.3, "hole_density_of_states_mass_mₑ": 6.8, "effective_density_of_valence_states_at_300_K_per_cm3": 4.4e+20, "valence_top_at": "zone-boundary point k = (0, 0.5, 0.5)", "distance_to_the_next_valence_band_of_its_spin_eV": 0.02, "distance_to_the_valence_top_of_the_other_spin_eV": 0.02}, "structure": {"cell": {"a": 5.801, "b": 6.115, "c": 8.517, "alpha": 76.85, "beta": 82.5, "gamma": 86.43}, "sites": [["K", "1a", 0, 0, 0], ["Mn", "1b", 0, 0, 0.5], ["H", "2i", 0.4348, 0.7265, 0.261], ["Cl", "2i", 0.0803, 0.2575, 0.6366], ["Cl", "2i", 0.1424, 0.2305, 0.2631], ["Cl", "2i", 0.3599, 0.8251, 0.5296], ["Cl", "2i", 0.4916, 0.709, 0.1121]], "relaxed_in": "r²SCAN+U+rVV10 (U = 1.7 eV on Mn)", "starting_structure": "a calculated one from the Alexandria database"}, "ground_state": {"method": "r²SCAN+U+rVV10", "program": "dft", "energy_above_hull_meV_per_atom": 97, "magnetic_order": "ferrimagnetic", "kind_of_order_is_decided_in_this_method": false}, "notes_on_the_results": {"notes": ["Electrons, whose edge lies at a point near k = (0.2, 0.39, 0.44): 1.65 mₑ at 22° from a, 3.74 at 20° from [1−10] and 120 normal to the ab plane, with a harmonic mean of 3.40. Within the layers the mass runs from 1.78 mₑ at 3° from a to 48.1 at 10° from c, with a harmonic mean of 3.44. Their density-of-states mass, that of one band with both spins which would hold as many carriers as all their valleys do, is 3.91 mₑ. At the edge's own wavevector, the next band of its spin lies 0.87 eV higher. Among the states within 0.1 eV of the edge, that vertical distance falls to about 0.69 eV. The other spin's edge lies about 2.44 eV higher.", "The valence band comes within 0.02 eV of its top at a point near k = (0.2, 0.39, 0.44) too.", "HSE06 puts the conduction bottom near k = (0.21, 0.4, 0.32), so the electrons' masses may differ from these.", "HSE06 puts the valence top at zone-boundary point k = (0.5, 0, 0), so the holes' masses may differ from these.", "The gap of these bands, 0.45 eV, is well under HSE06's, 1.29, but HSE06 can overstate the gaps of such compounds, so either may be the nearer.", "The real crystal may be a metal, without these band edges.", "The remaining notes are on the crystal's structure and ground state.", "The magnetic order is undecided, since the lowest states are too close to rank with confidence."], "on_the_method": {"known_error": "We have no test on magnets or on bands as narrow as its electrons' and holes', whose masses depend strongly on the functional and the U, and whose real carriers often hop as small polarons."}}, "run_times": {"this_property": ["r²SCAN+U+rVV10 single point with band energies, 6 runs (12 atoms, 144 k-points, spin-polarised): from 31 s (bands at 2 k-points) to 74 s (bands at 264 k-points) on 16 vCPUs (Intel Xeon), summing to 5.1 min.", "BoltzTraP2, band interpolation and Boltzmann transport (12 atoms, 9 bands, 613 irreducible k-points): 13 s on 4 vCPUs (Intel Xeon).", "Together these used 82 vCPU-minutes."]}}